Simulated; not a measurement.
{"formula": "Zr3TiO8", "space_group": "I-42m", "property": "point defect", "of": {"defect": "interstitial Zr"}, "method": {"name": "DD-RSH-CAM supercell at one k-point, with the atoms held where r²SCAN left them after a search in PBEsol, and corrected for its size", "program": "VASP 6.6.1, with our DFT code for the band gap and the permittivities, and pydefect 0.10.1 for the correction", "known_error": "This sort of defect wasn't checked systematically, but donors' levels deeper than 0.1 eV were 0.4 eV from measured ones on average, and anion vacancies' 0.2 eV."}, "notes": ["Charges from +4 to +2 were calculated, in a supercell of 60 atoms whose images lie 9.5 Å apart. There, at one mean-value k-point, away from Γ, VASP relaxed eight defect structures with PBEsol, and then, with r²SCAN, the best at each charge that the defect held. A relaxation stops, often at its first step in the second functional, once it is predicted to gain under 4 meV more in the first or 8 meV in the second, and that gain is counted. One that runs out of steps may have up to 50 meV left. The size correction (after Kumagai and Oba) uses a static permittivity of 18 to 49 by axis.", "VASP then ran DD-RSH-CAM on three of the defect's structures and on the perfect cell, with the atoms held. Those are the states that were stable in r²SCAN or might become so, and the hybrid hasn't tested any other charge. The valence-band top is the perfect cell's highest level, moved by r²SCAN's step from its k-point to the true top, and the gap of 6.1 eV is DD-RSH-CAM's by our DFT code. DD-RSH-CAM's share of exact exchange falls from 100% at short range to 19% at long range, which is the inverse of the crystal's electronic permittivity, and is half way between at 0.3 Å. Where a band edge is made of d levels whose shell isn't full, DD-RSH-CAM's gap can be far too wide: by 1 to 3 eV in the monoxides from MnO to NiO (Liu et al., 2020, J. Phys.: Condens. Matter 32, 015502). In our tests it is 0.7 eV too wide in TiO₂, whose shell is empty, and in LiCoO₂, whose cobalt has no moment, it is 6.5 eV where HSE06 gives 4.2.", "Where Zr has a partly filled d or f shell, its levels are less sure, since its structures and spins are r²SCAN's, and a hybrid too can misplace such a shell.", "Each charge's spin was chosen in PBEsol, at a k-point that splits degenerate levels, so a higher one may be the true one. Only its likeliest places were calculated, so a lower one may have been missed. Only the nearest neighbours are listed, so longer bonds may be left out.", "The remaining notes are on the crystal's structure and ground state.", "In a wide-gap oxide of Ti, V, Nb, Ta, Mo or W, the gap in r²SCAN is typically 0 to 15% below the measured edge of absorption, by our tests."], "caution": "Some of these results are doubtful; see the notes after them.", "values": {"host_band_gap_eV": 6.13, "stable_charges": null, "transition_levels": [{"charges": "+4/+3", "above_valence_band_eV": 3.99, "below_conduction_band_eV": 2.14}, {"charges": "+3/+2", "above_valence_band_eV": 5.58, "below_conduction_band_eV": 0.56}, {"charges": "+2/+1", "above_valence_band_eV": null, "below_conduction_band_eV": null}, {"charges": "+1/0", "above_valence_band_eV": null, "below_conduction_band_eV": null}]}, "structure": {"cell": {"a": 5.041, "c": 10.462}, "sites": [["Zr", "2a", 0, 0, 0], ["Zr", "4d", 0, 0.5, 0.25], ["Ti", "2b", 0, 0, 0.5], ["O", "8i", 0.2073, 0.2073, 0.1572], ["O", "8i", 0.2222, 0.2222, 0.4085]], "relaxed_in": "r²SCAN", "starting_structure": "a calculated one from the Materials Project"}, "ground_state": {"method": "r²SCAN", "program": "our DFT code", "energy_above_hull_meV_per_atom": 22, "magnetic_order": "none"}, "notes_on_the_results": {"notes": ["As the Fermi level rises through the gap, the defect's charge seems to go from +4 to +3, then +2, then +1, then 0. (+4/+3) lies 3.99 eV above the valence-band top and 2.14 eV below the conduction-band bottom. (+3/+2) lies 5.58 eV above the valence-band top and 0.56 eV below the conduction-band bottom. (+2/+1) isn't settled: at a charge of +1, its electron might trap itself in so polar a crystal, and no distortion that would trap it was calculated. (+1/0) isn't settled: at a charge of +1, its electron might trap itself in so polar a crystal, and no distortion that would trap it was calculated. It isn't known whether the defect can turn negative.", "Counting from the valence-band top, the study from r²SCAN's energies, in HSE06's gap of 5.1 eV, has (+4/+3) at 3.77 eV; (+3/+2) at 4.32 eV; (+2/+1) not settled; (+1/0) not settled. That puts (+4/+3) 1.36 eV and (+3/+2) 0.81 eV below HSE06's conduction-band bottom. Not all of that study's levels are settled.", "At a charge of +4, it has 8 O at 1.98 to 2.32 Å, and one Ti atom has moved 1.7 Å away from it. At a charge of +3, with one unpaired electron and 90% of the atoms' spin on one Ti, it has 8 O at 1.99 to 2.33 Å, and one Ti atom has moved 1.7 Å away from it. At a charge of +2, it has 8 O at 2.15 to 2.32 Å."]}, "run_times": {"this_property": ["Our DFT code, r²SCAN DFPT permittivity and Born charges with their ground state (12 atoms, 75 k-points, further k-points of its own for the field's response): 14 s on 4 vCPUs (Intel Xeon 6975P-C).", "Our DFT code, RPA@r²SCAN dielectric matrix at one q-point with its ground state (12 atoms, 9 k-points, 1,193 empty bands, 150 eV screening cutoff): 40 s on 16 vCPUs (AMD EPYC).", "Our DFT code, DD-RSH-CAM single point (12 atoms, 75 k-points): 21 s on 16 vCPUs (AMD EPYC).", "Our DFT code, DD-RSH-CAM's screened stand-in single point with band energies (12 atoms, 75 k-points, bands at 6 k-points): 60 s on 16 vCPUs (AMD EPYC).", "Our DFT code, r²SCAN single point (12 atoms, 75 k-points): 4 s on 4 vCPUs (AMD EPYC 9R45).", "Our DFT code, HSE06 single point with band energies (12 atoms, 75 k-points, bands at 6 k-points): 58 s on 16 vCPUs (AMD EPYC).", "Our DFT code, r²SCAN single point with band energies (12 atoms, 147 k-points, bands at 4 k-points): 7 s on 4 vCPUs (AMD EPYC).", "Our DFT code, r²SCAN DFPT Γ-point phonons, permittivity and Born charges with their ground state (12 atoms, 75 k-points, further k-points of its own for the field's response): 16 s on 16 vCPUs (Intel Xeon).", "pydefect, finite-size charge corrections, 14 runs: 2 to 3 s each on 4 vCPUs, summing to 30 s.", "Its runs, timed or not, include those on the perfect crystal, and the semilocal search for the defect's structures."]}}